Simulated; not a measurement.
{"formula": "SrTaO3", "space_group": "Pm-3m", "property": "electric field gradients and quadrupole couplings", "method": {"name": "r²SCAN", "program": "dft", "known_error": "In our tests on 74 crystals, 83 quadrupole couplings of various elements lay typically 10% from the measured ones, and within 25% four times in five, though small ones can be far off."}, "notes": ["The gradients are for atoms at rest. Vzz is the tensor's principal value of largest size. A coupling is the size of eQVzz/h, for the isotope's tabulated quadrupole moment Q (Stone, IAEA, INDC(NDS)-0833, 2021).", "Spin–orbit coupling is left out, which can move the gradients at and beside Ta. In our tests it moved some heavy elements' by next to nothing, and Bi's in Bi₂Se₃ by over half."], "caution": "Some of these results are doubtful; see the notes after them.", "structure": {"cell": {"a": 4.032}, "sites": [["Sr", "1a", 0, 0, 0], ["Ta", "1b", 0.5, 0.5, 0.5], ["O", "3c", 0, 0.5, 0.5]], "relaxed_in": "r²SCAN", "starting_structure": "a calculated one from the Materials Project"}, "values": {"sites": {"Sr": {"Vzz_1e21_V_per_m2": 0.0}, "Ta": {"Vzz_1e21_V_per_m2": 0.0}, "O": {"Vzz_1e21_V_per_m2": 0.17, "asymmetry": 0.0, "Vzz_axis": "along ⟨100⟩ (towards a neighbouring Ta)", "isotope": "17O", "quadrupole_coupling_size_MHz": 0.103, "highest_NQR_line_MHz": 0.031}}}, "ground_state": {"method": "r²SCAN", "program": "dft", "energy_above_hull_meV_per_atom": 74, "magnetic_order": "none"}, "notes_on_the_results": {"notes": ["At O, a coarser mesh of k-points changes the gradient by 5%.", "Among the atoms of O, Vzz lies along 3 different directions.", "By Löwdin's projections, O's p orbital along the axis of Vzz holds 1.63 electrons, and the two across it 1.67 each on average. These counts move charge from anions to cations, so they compare only between sites with like neighbours, and to about 0.03 electron. In our tests an imbalance of under 0.2 electron followed the gradient poorly."]}, "run_times": {"this_property": ["r²SCAN single point with electric field gradients, 2 runs (5 atoms): 6 s (2,916 k-points) and 11 s (6,912 k-points) on 4 vCPUs (AMD EPYC).", "r²SCAN single point (5 atoms, 1,372 k-points): 5 s on 4 vCPUs (AMD EPYC).", "Together these used 88 vCPU-seconds."]}}